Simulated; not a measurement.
{"formula": "Ba3InZr2O9", "space_group": "P-3m1", "property": "band gap", "method": {"name": "HSE06, without phonons or spin–orbit coupling", "program": "dft", "known_error": "In our tests HSE06 and r²SCAN disagreed on which magnets are half-metals, as on Co₂MnSi and Co₂FeSi, and we have no test of one spin's gap against measurement."}, "notes": ["HSE06 exaggerates a metal's splitting of the spins, and can make a half-metal of one that really has no such gap, or no moments.", "The calculation keeps the crystal's symmetry, so it could miss a gap that needs orbitals or charges to order, or atoms to pair.", "The remaining notes are on the crystal's structure and ground state.", "r²SCAN can give a metal moments that are too large, or that the real one lacks, and can choose the wrong order."], "caution": "The crystal's structure or ground state is in some doubt; see the notes after the results.", "structure": {"cell": {"a": 5.969, "c": 7.325}, "sites": [["Ba", "1a", 0, 0, 0], ["Ba", "2d", "1/3", "2/3", 0.3382], ["In", "1b", 0, 0, 0.5], ["Zr", "2d", "1/3", "2/3", 0.8329], ["O", "3e", 0.5, 0, 0], ["O", "6i", 0.1695, 0.8305, 0.6709]], "relaxed_in": "r²SCAN", "starting_structure": "a calculated one from the Alexandria database"}, "values": {"band_gap_eV": 0.0, "gap_of_one_spin_eV": 5.98, "sizes_of_the_largest_moments_within_atomic_spheres_μB": {"O": 0.13}}, "ground_state": {"method": "r²SCAN", "program": "dft", "energy_above_hull_meV_per_atom": 45, "band_gap_eV": 0.0, "magnetic_order": "ferromagnetic", "kind_of_order_is_decided_in_this_method": false}, "notes_on_the_results": {"notes": ["It is a half-metal in HSE06: the majority spin has a gap of 5.98 eV, with the Fermi level about 0.4 eV above the gap's lower edge.", "In r²SCAN it is a half-metal too.", "The remaining notes are on the crystal's structure and ground state.", "The magnetic order is undecided, since the lowest states are too close to rank with confidence.", "The ground state's Fermi level lies about 0.2 eV below a gap of about 4.6 eV, with 1 hole between them for every 15 atoms. The crystal's carriers and moments are those of holes in its anions' p bands. A functional without exact exchange spreads such holes too far, and so can a hybrid on the same symmetric structure. A real crystal would probably trap them, on single anions or in bonds between two, and not be a magnetic metal."]}, "run_times": {"this_property": ["HSE06 single point with band energies (15 atoms, 100 k-points, bands at 7 k-points, spin-polarised): 1.7 min on 16 vCPUs (AMD EPYC)."]}}